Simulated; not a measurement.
{"material": "amorphous SiO₂/largely crystalline HfO₂ with an oxide layer of 75% Nb and 25% Ba", "family": "dipole layers between amorphous silica and largely crystalline hafnia", "design": {"dopant": "Nb", "codopant": "Ba", "share": 25}, "added_cations_1e14_per_cm2": {"Ba": 1.81, "Nb": 5.44}, "method": "Learned potentials made this structure. NEP89 quenched the two films, and PET-MAD relaxed them, and then, with every mass set to 25 u, melted the middle of the stack at 5000 K, held it at 3200 K for 4.5 ps, cooled it to 1400 K in 9 ps and then to 100 K, and relaxed it. r²SCAN at 500 eV (PAW, Γ point, dipole correction) then relaxed it for up to 12 steps, towards 0.12 eV/Å. Atoms tagged 0 stayed where the potentials put them, and those tagged 2 moved as one body. The undoped stacks' and crystalline oxides' values were calculated beforehand in the DFT code, with the same PAW files. A threshold shift is the vacuum step of a blank, which is the same stack with a layer of HfO₂, less this stack's.", "check_against_measurements": "This method missed its check: for six elements, differences between mean shifts were 0.32 V off, where 0.25 was allowed and predicting no change gives 0.44. That supports a large change's direction, and not its size. The other quantities are unchecked. No measured shift was compared for Ba. No measured shift was compared for Nb.", "limits": "There is no silicon channel, gate metal or fixed charge, and the layer was put at the interface by hand. The potentials have no explicit long-range electrostatics. PET-MAD's energies favour large dipoles more than r²SCAN's do, so it probably exaggerates differences between layers. The slab's free faces can set its gap. The melt's height is fixed by an assumed volume for each oxide, which the added thickness mostly repeats.", "note": "This is one small glass. Its step scatters from glass to glass by 0.6 to 1.2 V, depending on the layer, so only the mean of many is a prediction. A state's shares are as the DFT code divides it among the atoms, and another division would give other shares.", "zero_of_the_shifts": "The blank only adds HfO₂ to HfO₂, which should shift nothing, yet its vacuum step lies 0.26 ± 0.05 V from that of the stack with no layer, for an unknown cause. So the zero of these shifts is unsure by about that much, and those from the blank were mostly more negative than the measured ones.", "threshold_shift_of_all_cells_V": {"mean": -0.672, "standard_error": 0.066, "cells": 127, "mean_from_the_stack_with_no_layer": -0.406}, "r2SCAN": {"vacuum_step_hafnia_less_silica_eV": -1.538, "slab_gap_eV": 3.444, "highest_filled_state_shares": {"Si": 0.01, "O": 0.95, "Hf": 0.02, "Nb": 0.01, "Ba": 0.0}, "lowest_empty_state_shares": {"Si": 0.0, "O": 0.33, "Hf": 0.05, "Nb": 0.61, "Ba": 0.0}, "threshold_shift_V": 0.917, "largest_force_left_eV_per_angstrom": 0.115, "dopants": {"Ba": {"effective_coordination_number": 7.21, "oxygen_bond_angstrom": 2.872, "share_of_its_oxygens_on_Si": 0.35, "share_of_its_oxygens_on_Hf": 0.71}, "Nb": {"effective_coordination_number": 4.72, "oxygen_bond_angstrom": 1.922, "share_of_its_oxygens_on_Si": 0.32, "share_of_its_oxygens_on_Hf": 0.48}}, "Si_O_Si_bridges": 42, "oxygens_on_one_Si": 12, "O_O_bonds": 0}, "structure_from_the_learned_potentials": {"cell_angstrom": [10.5, 10.5, 30.0], "elements": "Si O O Si Si O O O O Si O O O Si O Si O Si O O O O Si O Si Si Si Si O O Si O O O Si Si Si Si O O O O Si O O O Si O O O O O O O O Si O O O O O O O O O Si O Si O Si O Si O O O Hf O O Hf O Hf Hf Hf O O Hf Hf O Hf O O O Hf O Hf O O O O O Hf Hf O O Hf O Hf O O O O O O Hf Hf O O Hf O O O O O Hf O Hf O O O Hf O Hf O O O Hf Hf O O Hf O O O O O O O Nb Nb O O O O O Nb O O O O O O O O Nb Ba O Nb Ba Nb", "tags": "0111101011101010110111000111001100110100100001010011111111011110001000012122112121212112222112111121222122111121111221221211222222122112121121211111111111111111111111111", "positions_angstrom": [[6.169, 8.598, 8.547], [0.992, 0.068, 11.175], [9.635, 3.07, 9.904], [10.017, 9.994, 10.829], [7.978, 4.996, 13.453], [3.147, 6.063, 6.788], [2.376, 4.842, 10.982], [7.966, 6.501, 6.044], [5.375, 7.953, 9.788], [7.279, 7.367, 12.03], [6.512, 4.323, 13.714], [3.481, 0.656, 8.208], [6.026, 1.184, 12.639], [1.668, 5.991, 7.478], [6.111, 6.297, 11.67], [1.436, 3.488, 6.179], [2.508, 9.3, 12.812], [2.02, 0.259, 12.39], [7.749, 8.847, 8.738], [10.449, 2.505, 15.099], [5.205, 1.008, 10.216], [1.29, 7.209, 11.605], [9.06, 3.06, 6.524], [9.16, 4.525, 7.169], [2.323, 1.757, 8.395], [9.867, 3.958, 11.24], [3.64, 4.047, 10.36], [1.395, 6.044, 10.47], [2.502, 4.258, 5.166], [5.231, 5.897, 5.388], [8.855, 7.887, 9.431], [8.534, 4.386, 12.073], [0.892, 1.212, 8.917], [1.892, 6.64, 8.958], [4.915, 6.681, 10.664], [10.384, 2.036, 13.556], [6.396, 6.218, 6.532], [2.524, 7.717, 12.526], [6.425, 4.864, 7.469], [9.197, 1.808, 7.558], [4.241, 10.351, 18.091], [5.918, 7.503, 7.388], [6.14, 3.351, 6.892], [2.119, 2.193, 6.843], [5.834, 2.175, 7.962], [3.03, 2.961, 9.292], [3.899, 4.96, 5.815], [3.767, 7.261, 11.621], [10.445, 3.09, 5.584], [4.702, 3.563, 6.143], [3.935, 5.195, 19.78], [3.353, 1.103, 12.101], [10.462, 5.314, 10.574], [0.233, 3.143, 12.372], [4.526, 5.329, 9.826], [4.82, 1.632, 11.649], [4.566, 3.24, 11.425], [9.168, 0.587, 9.962], [7.493, 2.953, 6.01], [3.665, 3.912, 14.551], [8.286, 7.244, 10.786], [10.175, 8.726, 9.822], [1.194, 1.013, 13.575], [9.209, 6.753, 8.376], [0.376, 6.528, 6.557], [5.028, 0.92, 8.626], [2.286, 9.104, 16.355], [9.854, 1.72, 9.04], [5.696, 10.062, 8.126], [9.309, 6.097, 6.927], [1.32, 4.409, 7.539], [1.496, 5.949, 16.798], [7.374, 10.191, 23.016], [8.744, 4.789, 14.864], [2.121, 2.455, 24.782], [5.625, 3.826, 23.307], [7.472, 9.941, 14.679], [5.968, 6.483, 20.754], [3.876, 6.41, 24.41], [9.286, 8.856, 21.233], [2.124, 3.825, 23.309], [3.455, 10.138, 19.922], [9.124, 9.077, 23.309], [4.338, 2.876, 18.49], [5.627, 5.265, 24.833], [7.295, 4.819, 20.7], [10.266, 5.407, 19.34], [7.373, 7.665, 22.825], [0.376, 6.412, 24.41], [0.372, 7.664, 22.825], [9.124, 7.706, 24.783], [2.255, 8.962, 21.264], [8.554, 0.73, 18.32], [5.626, 0.015, 24.832], [6.173, 3.053, 17.785], [3.991, 7.876, 19.519], [8.909, 1.463, 13.239], [3.051, 6.327, 16.486], [2.121, 7.705, 24.785], [8.272, 2.473, 17.171], [2.124, 9.076, 23.311], [7.376, 6.411, 24.409], [3.869, 7.664, 22.826], [5.665, 3.631, 21.251], [0.374, 1.162, 24.407], [0.374, 10.189, 23.019], [0.494, 2.398, 20.54], [4.774, 1.084, 20.596], [9.154, 3.799, 21.091], [1.565, 9.406, 19.067], [0.37, 2.413, 22.823], [1.439, 5.928, 18.39], [5.779, 9.318, 21.233], [5.293, 6.466, 18.531], [7.389, 8.033, 20.484], [9.124, 0.015, 24.833], [3.868, 2.413, 22.824], [9.583, 3.858, 16.374], [0.376, 4.941, 23.02], [2.125, 0.014, 24.833], [5.5, 1.634, 16.363], [5.622, 2.456, 24.778], [9.892, 0.966, 19.765], [3.384, 6.671, 20.907], [2.127, 5.263, 24.834], [3.875, 1.162, 24.408], [9.122, 2.456, 24.779], [3.875, 4.94, 23.019], [5.622, 7.706, 24.781], [9.125, 3.827, 23.307], [5.65, 4.785, 16.608], [7.375, 1.163, 24.406], [3.874, 10.189, 23.019], [8.661, 6.316, 20.478], [6.623, 4.74, 18.856], [5.624, 9.077, 23.308], [3.835, 3.024, 20.413], [7.37, 2.416, 22.822], [2.083, 3.733, 21.203], [6.668, 0.779, 20.971], [9.126, 5.265, 24.833], [7.642, 10.038, 19.783], [7.375, 4.942, 23.017], [2.312, 1.36, 20.131], [7.177, 10.031, 17.265], [6.963, 7.523, 18.616], [1.031, 4.539, 16.19], [5.1, 4.924, 14.801], [5.461, 10.302, 16.668], [5.076, 7.843, 16.916], [9.954, 10.069, 17.11], [2.582, 7.185, 14.047], [7.051, 1.933, 19.332], [10.192, 7.819, 18.924], [0.774, 8.836, 17.407], [1.297, 6.589, 20.721], [7.941, 6.646, 13.364], [4.558, 9.624, 15.112], [9.209, 5.35, 17.691], [0.454, 7.206, 16.373], [5.077, 6.77, 14.524], [0.291, 3.495, 18.924], [9.174, 9.656, 12.15], [3.738, 7.909, 15.471], [8.049, 7.577, 16.161], [6.744, 8.849, 12.309], [7.58, 0.008, 13.019], [2.502, 2.295, 16.064], [0.495, 8.311, 20.562]]}, "structure_after_r2SCAN": {"cell_angstrom": [10.5, 10.5, 30.0], "elements": "Si O O Si Si O O O O Si O O O Si O Si O Si O O O O Si O Si Si Si Si O O Si O O O Si Si Si Si O O O O Si O O O Si O O O O O O O O Si O O O O O O O O O Si O Si O Si O Si O O O Hf O O Hf O Hf Hf Hf O O Hf Hf O Hf O O O Hf O Hf O O O O O Hf Hf O O Hf O Hf O O O O O O Hf Hf O O Hf O O O O O Hf O Hf O O O Hf O Hf O O O Hf Hf O O Hf O O O O O O O Nb Nb O O O O O Nb O O O O O O O O Nb Ba O Nb Ba Nb", "tags": "0111101011101010110111000111001100110100100001010011111111011110001000012122112121212112222112111121222122111121111221221211222222122112121121211111111111111111111111111", "positions_angstrom": [[6.169, 8.598, 8.547], [1.047, 0.062, 11.144], [9.638, 3.08, 9.885], [10.06, 10.004, 10.822], [8.115, 5.012, 13.491], [3.147, 6.063, 6.788], [2.438, 4.842, 10.97], [7.966, 6.501, 6.044], [5.387, 7.964, 9.798], [7.364, 7.361, 12.012], [6.625, 4.437, 13.818], [3.481, 0.656, 8.208], [6.095, 1.209, 12.577], [1.668, 5.991, 7.478], [6.223, 6.278, 11.6], [1.436, 3.488, 6.179], [2.746, 9.314, 12.594], [2.102, 0.252, 12.337], [7.749, 8.847, 8.738], [10.687, 2.54, 15.062], [5.192, 0.984, 10.214], [1.353, 7.228, 11.575], [9.06, 3.06, 6.524], [9.16, 4.525, 7.169], [2.323, 1.757, 8.395], [9.92, 3.913, 11.247], [3.69, 4.055, 10.321], [1.438, 6.033, 10.47], [2.502, 4.258, 5.166], [5.231, 5.897, 5.388], [8.886, 7.912, 9.41], [8.612, 4.34, 12.116], [0.892, 1.212, 8.917], [1.892, 6.64, 8.958], [4.991, 6.642, 10.633], [10.484, 1.971, 13.57], [6.396, 6.218, 6.532], [2.613, 7.713, 12.466], [6.425, 4.864, 7.469], [9.197, 1.808, 7.558], [4.525, 10.538, 17.782], [5.918, 7.503, 7.388], [6.14, 3.351, 6.892], [2.119, 2.193, 6.843], [5.834, 2.175, 7.962], [3.05, 2.96, 9.281], [3.899, 4.96, 5.815], [3.839, 7.117, 11.63], [10.445, 3.09, 5.584], [4.702, 3.563, 6.143], [4.206, 5.343, 19.507], [3.374, 1.223, 12.129], [10.523, 5.282, 10.623], [0.289, 3.02, 12.322], [4.584, 5.318, 9.761], [4.856, 1.668, 11.625], [4.655, 3.272, 11.372], [9.179, 0.605, 9.994], [7.493, 2.953, 6.01], [3.824, 4.008, 14.479], [8.389, 7.269, 10.786], [10.204, 8.77, 9.773], [1.234, 0.872, 13.568], [9.209, 6.753, 8.376], [0.376, 6.528, 6.557], [5.028, 0.92, 8.626], [2.504, 9.282, 16.176], [9.854, 1.72, 9.04], [5.696, 10.062, 8.126], [9.309, 6.097, 6.927], [1.32, 4.409, 7.539], [1.862, 6.046, 16.622], [7.624, 10.379, 22.786], [8.984, 4.824, 14.835], [2.37, 2.644, 24.551], [5.874, 4.015, 23.076], [7.328, 9.995, 14.675], [6.166, 6.645, 20.563], [4.126, 6.599, 24.179], [9.556, 8.996, 21.004], [2.374, 4.014, 23.078], [3.706, 10.329, 19.591], [9.373, 9.265, 23.078], [4.622, 3.008, 18.234], [5.876, 5.454, 24.602], [7.53, 4.985, 20.477], [10.52, 5.614, 19.149], [7.622, 7.853, 22.594], [0.626, 6.6, 24.179], [0.621, 7.852, 22.594], [9.374, 7.895, 24.552], [2.513, 9.25, 21.034], [8.81, 0.87, 18.136], [5.875, 0.204, 24.601], [6.457, 3.206, 17.559], [4.24, 8.038, 19.231], [8.974, 1.413, 13.366], [3.434, 6.449, 16.341], [2.371, 7.894, 24.554], [8.546, 2.617, 17.034], [2.373, 9.264, 23.08], [7.625, 6.6, 24.178], [4.118, 7.852, 22.595], [5.9, 3.795, 21.024], [0.624, 1.351, 24.176], [0.624, 10.378, 22.788], [0.744, 2.594, 20.27], [4.986, 1.244, 20.358], [9.422, 3.995, 20.85], [1.798, 9.575, 18.838], [0.62, 2.602, 22.592], [1.735, 6.032, 18.215], [6.007, 9.484, 21.007], [5.522, 6.588, 18.206], [7.62, 8.203, 20.259], [9.374, 0.203, 24.602], [4.117, 2.602, 22.593], [9.951, 3.965, 16.344], [0.625, 5.129, 22.789], [2.374, 0.203, 24.602], [5.841, 1.781, 16.124], [5.871, 2.645, 24.547], [10.174, 1.12, 19.557], [3.771, 6.837, 20.662], [2.376, 5.452, 24.603], [4.124, 1.351, 24.177], [9.371, 2.645, 24.548], [4.124, 5.128, 22.788], [5.871, 7.895, 24.55], [9.374, 4.016, 23.076], [5.822, 5.067, 16.519], [7.624, 1.352, 24.175], [4.123, 10.378, 22.788], [8.875, 6.49, 20.258], [6.901, 4.893, 18.639], [5.873, 9.266, 23.078], [4.078, 3.195, 20.143], [7.619, 2.604, 22.591], [2.323, 3.912, 20.954], [6.881, 0.959, 20.757], [9.375, 5.454, 24.602], [7.911, 10.219, 19.636], [7.625, 5.131, 22.786], [2.56, 1.59, 19.772], [7.435, 10.165, 17.166], [7.172, 7.661, 18.402], [1.385, 4.631, 16.033], [5.146, 5.153, 14.74], [5.804, 10.432, 16.362], [5.362, 8.108, 16.614], [10.153, 10.159, 16.92], [2.63, 7.296, 14.016], [7.272, 2.095, 19.132], [10.493, 7.916, 18.739], [1.004, 8.944, 17.207], [1.646, 6.806, 20.537], [8.058, 6.66, 13.335], [4.649, 9.872, 14.854], [9.471, 5.568, 17.511], [0.793, 7.286, 16.198], [5.183, 6.97, 14.233], [0.449, 3.656, 18.627], [9.225, 9.677, 12.154], [3.963, 8.151, 15.235], [8.383, 7.648, 16.029], [6.827, 8.85, 12.303], [7.607, 0.034, 12.996], [2.807, 2.205, 15.917], [0.801, 8.486, 20.381]]}, "run_times": ["melt and quench of 2 cells with the learned potential PET-MAD, 64 runs (169 atoms): 2,236 to 5,344 s each on 4 vCPUs (AMD EPYC, Intel Xeon).", "r²SCAN relaxation, 127 runs (169 atoms): 127 to 1,087 s each on 16 vCPUs (AMD EPYC, Intel Xeon).", "HSE06 single point, 4 runs (169 atoms): 777 to 958 s each on 16 vCPUs (Intel Xeon)."]}